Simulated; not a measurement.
{"formula": "Sc6SiSe5", "space_group": "C2/m", "property": "band gap", "method": {"name": "HSE06, without phonons or spin–orbit coupling", "program": "dft", "known_error": "In our tests HSE06 closed several narrow gaps, of up to 0.3 eV, and an optical one of 0.75 eV. A zero can also be false where the real crystal has a lower symmetry."}, "notes": ["The calculation keeps the crystal's symmetry, so it could miss a gap that needs orbitals or charges to order, or atoms to pair."], "values": {"band_gap_eV": 0.0}, "structure": {"cell": {"a": 6.697, "b": 11.611, "c": 6.709, "beta": 109.38}, "sites": [["Sc", "4i", 0.236, 0, 0.7616], ["Sc", "8j", 0.2371, 0.1576, 0.2388], ["Si", "2a", 0, 0, 0], ["Se", "2d", 0, 0.5, 0.5], ["Se", "4g", 0, 0.3337, 0], ["Se", "4h", 0, 0.1707, 0.5]], "relaxed_in": "r²SCAN", "starting_structure": "a calculated one from the Alexandria database"}, "ground_state": {"method": "r²SCAN", "program": "dft", "energy_above_hull_meV_per_atom": 0, "band_gap_eV": 0.0, "magnetic_order": "none"}, "run_times": {"this_property": ["HSE06 single point with band energies (12 atoms, 4×4×4 k-mesh, bands at 8 k-points): 2.5 min on 16 vCPUs (AMD EPYC)."]}}